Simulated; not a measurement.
{"material": "Bi on InAs(001)", "family": "semiconductors under one contact", "design": {"semiconductor": "InAs", "face": "(001)", "contact": "Bi"}, "name": "Bi on InAs(001)", "semiconductor": "InAs", "semiconductor_face": "(001)", "contact": "Bi", "contact_structure": "arsenic type", "contact_space_group": "R-3m", "spin": "none, so any magnetic order is left out", "terminating_element": null, "segregated_element": null, "method": "Periodic cells of alternating semiconductor and contact, each with two interfaces and its own orientation of the contact, which takes the strain. The learned potential PET-MAD chose each cell's endings and arrangement. Our DFT code then relaxed all but the semiconductor's middle in r²SCAN (PAW, 480 eV). A barrier joins r²SCAN's Fermi level to the bulk's HSE06 band edges through the electrostatic potential in that middle, with spin–orbit coupling in the valence edge. It and the interface energy are means of the cell's two interfaces. The interface energy is against the bulk semiconductor and the strained contact, whose strain energy is the learned potential's, at the chemical potentials given, and against the pure element for any added atoms. A relaxation has settled once its forces are under 0.12 eV/Å and the next step promises under 0.03 eV, or once they are under 0.35 eV/Å and two steps have gained under 0.03 eV.", "check_against_measurements": {"summary": "The calculated electron barriers were compared with 84 published values, for cleanly laid metals and a few silicides on 16 semiconductors, and their difference between two semiconductors under one contact was 0.42 eV off (root mean square), or 0.38 eV without two partly finished cases. Diamond, SiC, GaN and ZnO were then set aside, as their barriers had been 0.6 to 1.2 eV off in separate checks of changing the contact, and on the other eleven it was 0.30 eV off, against 0.58 eV for predicting none, with barriers that were 0.16 eV too low on average, and nearly 0.4 eV on ZnS, ZnTe and CdTe. The difference between two contacts on one III–V crystal was worse than predicting none, and so was that between two nitrides or other such compounds on Si or Ge. On Ge, counting a later comparison, six of the seven contacts that were calculated under 0.35 eV measure 0.49 to 0.60. The ordered alloys, InAs, GaSb, AlSb, AlP, BP, BAs, BeTe, CdSe, the polar faces of CdS, compound contacts on any of these but Si and Ge, hole barriers, interface energies and the effect of changing the face are unchecked.", "properties": {"electron barrier": {"bar": "missed, with an error in a change of 0.42 eV, against a bar of 0.40 and 1.50 for predicting no change, once two partly finished cases are counted", "least_change_taken_as_resolved": "0.45 eV"}}, "failed": {"a barrier's change between two contacts on one III–V crystal": "an error in a change of 0.22 eV, against a bar of 0.40 and 0.17 for predicting no change", "a barrier's change between two nitrides or other such compounds on Si or Ge": "an error in a change of 0.36 eV, against a bar of 0.40 and 0.26 for predicting no change"}}, "notes": ["arsenic's chemical potential is against its layers as r²SCAN relaxed them, which lie much further apart than in grey arsenic", "every interface is clean and at 0 K; the search lets the outer 3 to 4 Å of each crystal mix, which for a reactive metal can take up most or all of the contact, as that may be only 11 Å thick", "the search is short and can miss the lowest arrangement, and the barriers have no image lowering or band bending", "the k-mesh is shifted to leave out the zone's centre, so states at a band's very edge aren't sampled; a negative barrier means that the Fermi level lies in the band, and its size is rough", "VASP supplied the band edges' small steps from the k-mesh to the true extrema, and the spin–orbit shift"], "caution": "Some of these results are doubtful; see the notes after them.", "electron_barrier_eV": -0.19, "hole_barrier_eV": 0.44, "hse06_band_gap_eV": 0.25, "interface_energy_J_per_m2": 0.56, "values_are": "means over the cells", "cells_without_a_result": 0, "barrier_standard_error_eV": 0.1, "barrier_standard_error_is": "from the 0.14 eV by which such a contact's cells usually scatter", "chemical_potentials_against_the_elements_eV": {"In": -0.39, "As": -0.39, "Bi": 0.0}, "cells": [{"contact_face": "(01-12)", "contact_strains_percent": [6.6, -1.4], "area_angstrom2": 93.3, "formula": "As40Bi39In44", "electron_barrier_eV": -0.17, "hole_barrier_eV": 0.42, "interface_energy_J_per_m2": 0.52, "rough_electron_barriers_at_the_semiconductors_upper_and_lower_faces_from_the_field_in_its_middle_eV": [-0.11, -0.23], "k_mesh": [4, 4, 1], "largest_force_eV_per_angstrom": 0.052, "relaxation_settled": true, "thickest_mixed_layer_angstrom": 0.1, "contact_atoms": 39, "contact_atoms_over_3.6_angstrom_from_the_semiconductors": 27, "structure_from_the_learned_potential": {"lattice_angstrom": [[4.319, 8.638, 0.0], [-8.638, 4.319, 0.0], [-3.35, -0.425, 41.995]], "species": ["Bi", "Bi", "Bi", "Bi", "Bi", "Bi", "Bi", "Bi", "In", "Bi", "In", "In", "In", "As", "As", "As", "As", "As", "In", "In", "In", "In", "In", "As", "As", "As", "As", "As", "In", "In", "In", "In", "In", "As", "As", "As", "As", "As", "In", "In", "In", "In", "In", "As", "As", "As", "As", "As", "In", "In", "In", "In", "In", "As", "As", "As", "As", "As", "In", "In", "In", "In", "In", "As", "As", "As", "As", "As", "In", "In", "In", "In", "In", "As", "As", "As", "As", "As", "In", "In", "In", "In", "In", "As", "As", "As", "As", "As", "In", "In", "In", "In", "In", "Bi", "Bi", "Bi", "Bi", "Bi", "Bi", "Bi", "Bi", "Bi", "Bi", "Bi", "Bi", "Bi", "Bi", "Bi", "Bi", "Bi", "Bi", "Bi", "Bi", "Bi", "Bi", "Bi", "Bi", "Bi", "Bi", "Bi", "Bi", "Bi", "Bi"], "cartesian_positions_angstrom": [[-2.09, 8.975, -14.352], [-4.258, 4.784, -14.201], [0.454, 2.537, -13.553], [2.274, 7.058, -14.186], [-3.522, 12.57, -14.291], [-1.424, 6.022, -13.97], [-5.317, 8.531, -14.265], [0.76, 10.454, -14.161], [-1.808, 2.167, -11.59], [-2.616, 10.753, -11.483], [-5.949, 6.455, -11.499], [3.005, 6.476, -11.195], [-2.94, 6.458, -11.371], [2.22, 8.695, -9.996], [-2.195, 4.278, -10.017], [-6.438, 8.612, -9.952], [-6.494, 4.352, -9.886], [-2.232, 8.553, -9.849], [-0.018, 4.368, -8.483], [-4.304, 4.213, -8.4], [0.029, 8.612, -8.456], [-0.013, 0.084, -8.34], [-4.372, 8.613, -8.285], [0.003, 10.727, -6.872], [-4.32, 6.398, -6.87], [-4.322, 10.833, -6.865], [0.001, 2.249, -6.874], [0.005, 6.48, -6.903], [2.16, 6.478, -5.344], [-2.16, 2.16, -5.344], [-2.16, 6.478, -5.344], [-2.16, 10.797, -5.344], [-6.478, 6.478, -5.344], [2.16, 8.638, -3.818], [-2.16, 4.319, -3.818], [-2.16, 8.638, -3.818], [-6.478, 4.319, -3.818], [2.16, 4.319, -3.818], [-4.319, 8.638, -2.29], [0.0, 0.0, -2.29], [0.0, 4.319, -2.29], [0.0, 8.638, -2.29], [-4.319, 4.319, -2.29], [-4.319, 10.797, -0.764], [0.0, 2.16, -0.764], [0.0, 6.478, -0.764], [-4.319, 2.16, -0.764], [-4.319, 6.478, -0.764], [-2.16, 6.478, 0.764], [-2.16, 10.797, 0.764], [-6.478, 6.478, 0.764], [2.16, 6.478, 0.764], [-2.16, 2.16, 0.764], [-2.16, 8.638, 2.29], [-6.478, 4.319, 2.29], [2.16, 4.319, 2.29], [2.16, 8.638, 2.29], [-2.16, 4.319, 2.29], [0.0, 4.319, 3.818], [0.0, 8.638, 3.818], [-4.319, 4.319, 3.818], [-4.319, 8.638, 3.818], [4.319, 8.638, 3.818], [0.0, 6.478, 5.344], [-4.319, 2.16, 5.344], [-4.319, 6.478, 5.344], [-4.319, 10.797, 5.344], [0.0, 2.16, 5.344], [-6.478, 6.482, 6.853], [2.16, 6.508, 6.869], [-2.163, 2.185, 6.864], [-2.16, 6.485, 6.872], [-2.162, 10.772, 6.869], [-2.183, 4.332, 8.415], [-6.457, 4.312, 8.364], [-6.475, 8.645, 8.37], [2.133, 8.676, 8.402], [-2.145, 8.625, 8.433], [-8.623, 4.358, 9.849], [0.008, 4.384, 9.882], [0.006, 8.698, 9.982], [-4.347, 4.29, 9.945], [-4.338, 8.57, 9.913], [0.042, 2.211, 11.369], [0.019, 6.514, 11.477], [-4.328, 10.799, 11.317], [-4.38, 6.414, 11.51], [-4.366, 2.2, 11.593], [-2.174, 6.476, 12.973], [2.234, 6.544, 12.934], [-2.318, 10.774, 13.021], [-6.559, 6.432, 13.084], [-2.073, 2.285, 12.944], [-7.527, 4.315, 14.918], [-5.724, 8.682, 14.875], [-1.314, 4.389, 14.862], [2.392, 8.696, 14.854], [-2.705, 8.601, 14.964], [-4.196, 4.068, 15.52], [-1.556, 6.917, 18.152], [-6.019, 9.004, 18.06], [-3.812, 2.493, 18.093], [-7.97, 4.722, 18.243], [-2.33, 9.9, 18.242], [2.091, 7.856, 18.138], [-4.394, 5.688, 18.12], [-0.209, 3.39, 18.178], [-4.758, 5.739, 21.458], [-0.444, 3.596, 21.257], [-2.627, 10.088, 21.345], [1.716, 7.951, 21.268], [-5.436, 8.767, 21.318], [-1.098, 6.641, 21.256], [-7.591, 4.485, 21.378], [-3.297, 2.344, 21.483], [-7.965, 4.671, 24.701], [-3.518, 2.501, 24.566], [-5.821, 9.01, 24.526], [-1.52, 6.807, 24.594], [-0.04, 3.396, 24.68], [-4.34, 5.511, 24.574], [2.134, 7.748, 24.636], [-2.063, 9.868, 24.711]]}, "structure_relaxed_in_r2scan": {"lattice_angstrom": [[4.319, 8.638, 0.0], [-8.638, 4.319, 0.0], [-3.417, -0.369, 42.012]], "species": ["Bi", "Bi", "Bi", "Bi", "Bi", "Bi", "Bi", "Bi", "In", "Bi", "In", "In", "In", "As", "As", "As", "As", "As", "In", "In", "In", "In", "In", "As", "As", "As", "As", "As", "In", "In", "In", "In", "In", "As", "As", "As", "As", "As", "In", "In", "In", "In", "In", "As", "As", "As", "As", "As", "In", "In", "In", "In", "In", "As", "As", "As", "As", "As", "In", "In", "In", "In", "In", "As", "As", "As", "As", "As", "In", "In", "In", "In", "In", "As", "As", "As", "As", "As", "In", "In", "In", "In", "In", "As", "As", "As", "As", "As", "In", "In", "In", "In", "In", "Bi", "Bi", "Bi", "Bi", "Bi", "Bi", "Bi", "Bi", "Bi", "Bi", "Bi", "Bi", "Bi", "Bi", "Bi", "Bi", "Bi", "Bi", "Bi", "Bi", "Bi", "Bi", "Bi", "Bi", "Bi", "Bi", "Bi", "Bi", "Bi", "Bi"], "cartesian_positions_angstrom": [[-2.059, 8.954, -14.33], [-4.226, 4.716, -14.204], [0.449, 2.557, -13.568], [2.321, 7.008, -14.222], [-3.502, 12.568, -14.301], [-1.409, 6.004, -13.999], [-5.252, 8.442, -14.262], [0.844, 10.367, -14.167], [-1.819, 2.172, -11.595], [-2.567, 10.791, -11.497], [-5.956, 6.486, -11.486], [3.034, 6.494, -11.233], [-2.979, 6.501, -11.42], [2.202, 8.694, -9.996], [-2.212, 4.307, -10.028], [-6.465, 8.65, -9.952], [-6.511, 4.369, -9.864], [-2.232, 8.576, -9.854], [-0.035, 4.389, -8.487], [-4.309, 4.219, -8.405], [0.02, 8.618, -8.452], [-0.03, 0.096, -8.342], [-4.381, 8.624, -8.308], [0.004, 10.738, -6.863], [-4.322, 6.409, -6.868], [-4.325, 10.84, -6.861], [-0.007, 2.263, -6.867], [-0.0, 6.489, -6.888], [2.16, 6.478, -5.344], [-2.16, 2.16, -5.344], [-2.16, 6.478, -5.344], [-2.16, 10.797, -5.344], [-6.478, 6.478, -5.344], [2.16, 8.638, -3.818], [-2.16, 4.319, -3.818], [-2.16, 8.638, -3.818], [-6.478, 4.319, -3.818], [2.16, 4.319, -3.818], [-4.319, 8.638, -2.29], [0.0, 0.0, -2.29], [0.0, 4.319, -2.29], [0.0, 8.638, -2.29], [-4.319, 4.319, -2.29], [-4.319, 10.797, -0.764], [0.0, 2.16, -0.764], [0.0, 6.478, -0.764], [-4.319, 2.16, -0.764], [-4.319, 6.478, -0.764], [-2.16, 6.478, 0.764], [-2.16, 10.797, 0.764], [-6.478, 6.478, 0.764], [2.16, 6.478, 0.764], [-2.16, 2.16, 0.764], [-2.16, 8.638, 2.29], [-6.478, 4.319, 2.29], [2.16, 4.319, 2.29], [2.16, 8.638, 2.29], [-2.16, 4.319, 2.29], [0.0, 4.319, 3.818], [0.0, 8.638, 3.818], [-4.319, 4.319, 3.818], [-4.319, 8.638, 3.818], [4.319, 8.638, 3.818], [0.0, 6.478, 5.344], [-4.319, 2.16, 5.344], [-4.319, 6.478, 5.344], [-4.319, 10.797, 5.344], [0.0, 2.16, 5.344], [-6.479, 6.479, 6.859], [2.162, 6.502, 6.873], [-2.16, 2.185, 6.868], [-2.159, 6.486, 6.878], [-2.162, 10.771, 6.876], [-2.178, 4.333, 8.406], [-6.456, 4.311, 8.361], [-6.475, 8.643, 8.363], [2.138, 8.674, 8.39], [-2.146, 8.625, 8.432], [-8.624, 4.358, 9.856], [0.011, 4.393, 9.89], [0.017, 8.69, 9.984], [-4.34, 4.296, 9.946], [-4.342, 8.565, 9.923], [0.05, 2.214, 11.359], [0.025, 6.515, 11.479], [-4.344, 10.794, 11.305], [-4.37, 6.42, 11.514], [-4.348, 2.203, 11.575], [-2.163, 6.481, 13.003], [2.242, 6.541, 12.966], [-2.311, 10.789, 12.981], [-6.558, 6.351, 13.076], [-2.056, 2.265, 12.946], [-7.488, 4.255, 14.928], [-5.74, 8.632, 14.892], [-1.273, 4.392, 14.846], [2.422, 8.715, 14.875], [-2.69, 8.64, 14.956], [-4.173, 4.057, 15.531], [-1.595, 6.9, 18.16], [-6.012, 9.023, 18.075], [-3.82, 2.496, 18.098], [-7.994, 4.731, 18.322], [-2.356, 9.909, 18.244], [2.082, 7.83, 18.2], [-4.427, 5.666, 18.117], [-0.23, 3.401, 18.209], [-4.743, 5.719, 21.467], [-0.433, 3.615, 21.269], [-2.594, 10.078, 21.348], [1.732, 7.913, 21.281], [-5.436, 8.769, 21.342], [-1.13, 6.66, 21.245], [-7.604, 4.487, 21.397], [-3.309, 2.337, 21.512], [-7.939, 4.656, 24.758], [-3.535, 2.488, 24.591], [-5.797, 9.026, 24.541], [-1.515, 6.802, 24.574], [-0.012, 3.366, 24.707], [-4.384, 5.516, 24.578], [2.11, 7.769, 24.666], [-2.088, 9.87, 24.715]]}}, {"contact_face": "(10-11)", "contact_strains_percent": [-0.5, -4.7], "area_angstrom2": 74.6, "formula": "As32Bi32In36", "electron_barrier_eV": -0.21, "hole_barrier_eV": 0.46, "interface_energy_J_per_m2": 0.59, "rough_electron_barriers_at_the_semiconductors_upper_and_lower_faces_from_the_field_in_its_middle_eV": [-0.28, -0.14], "k_mesh": [4, 4, 1], "largest_force_eV_per_angstrom": 0.054, "relaxation_settled": true, "thickest_mixed_layer_angstrom": 0.0, "contact_atoms": 32, "contact_atoms_over_3.6_angstrom_from_the_semiconductors": 24, "structure_from_the_learned_potential": {"lattice_angstrom": [[8.638, 0.0, 0.0], [0.0, 8.638, 0.0], [2.866, 2.936, 42.657]], "species": ["Bi", "Bi", "Bi", "Bi", "Bi", "Bi", "Bi", "Bi", "In", "In", "In", "In", "As", "As", "As", "As", "In", "In", "In", "In", "As", "As", "As", "As", "In", "In", "In", "In", "As", "As", "As", "As", "In", "In", "In", "In", "As", "As", "As", "As", "In", "In", "In", "In", "As", "As", "As", "As", "In", "In", "In", "In", "As", "As", "As", "As", "In", "In", "In", "In", "As", "As", "As", "As", "In", "In", "In", "In", "As", "As", "As", "As", "In", "In", "In", "In", "Bi", "Bi", "Bi", "Bi", "Bi", "Bi", "Bi", "Bi", "Bi", "Bi", "Bi", "Bi", "Bi", "Bi", "Bi", "Bi", "Bi", "Bi", "Bi", "Bi", "Bi", "Bi", "Bi", "Bi"], "cartesian_positions_angstrom": [[0.232, 7.732, -15.59], [0.221, 3.414, -15.594], [4.505, 5.682, -15.746], [4.482, 1.364, -15.771], [1.856, 1.322, -14.126], [1.863, 5.637, -14.121], [6.272, 7.668, -14.01], [6.262, 3.325, -14.015], [7.116, 2.197, -11.389], [7.119, 6.518, -11.394], [1.353, 2.074, -11.216], [1.356, 6.393, -11.219], [6.488, 0.04, -9.963], [6.488, 4.362, -9.966], [2.168, 8.561, -9.938], [2.168, 4.243, -9.938], [4.34, -0.001, -8.419], [4.34, 4.318, -8.42], [8.627, -0.01, -8.366], [8.627, 4.309, -8.367], [4.321, 6.476, -6.891], [4.321, 2.158, -6.891], [0.0, 6.469, -6.858], [0.0, 2.15, -6.858], [6.478, 2.16, -5.344], [6.478, 6.478, -5.344], [2.16, 2.16, -5.344], [2.16, 6.478, -5.344], [6.478, 4.319, -3.818], [6.478, 0.0, -3.818], [2.16, 4.319, -3.818], [2.16, 0.0, -3.818], [0.0, 0.0, -2.29], [0.0, 4.319, -2.29], [4.319, 0.0, -2.29], [4.319, 4.319, -2.29], [0.0, 2.16, -0.764], [0.0, 6.478, -0.764], [4.319, 2.16, -0.764], [4.319, 6.478, -0.764], [2.16, 6.478, 0.764], [2.16, 2.16, 0.764], [6.478, 6.478, 0.764], [6.478, 2.16, 0.764], [2.16, 0.0, 2.29], [2.16, 4.319, 2.29], [6.478, 0.0, 2.29], [6.478, 4.319, 2.29], [4.319, 4.319, 3.818], [4.319, 0.0, 3.818], [0.0, 4.319, 3.818], [0.0, 0.0, 3.818], [4.319, 6.478, 5.344], [4.319, 2.16, 5.344], [0.0, 6.478, 5.344], [0.0, 2.16, 5.344], [6.479, 2.189, 6.848], [6.479, 6.458, 6.849], [2.156, 2.148, 6.878], [2.157, 6.503, 6.879], [6.491, 8.642, 8.322], [6.488, 4.323, 8.412], [2.151, 4.324, 8.404], [2.152, 0.006, 8.448], [4.392, 0.011, 9.873], [4.311, 4.326, 9.91], [8.568, 0.008, 9.915], [0.011, 4.326, 9.945], [4.345, 6.49, 11.436], [4.343, 2.166, 11.442], [8.55, 2.17, 11.489], [8.553, 6.482, 11.488], [2.14, 7.223, 12.67], [2.136, 1.435, 12.676], [6.411, 6.525, 13.078], [6.411, 2.15, 13.081], [6.877, 4.343, 15.021], [6.802, 0.02, 15.075], [2.656, 6.405, 15.488], [2.662, 2.228, 15.494], [4.284, -0.006, 16.77], [4.471, 4.319, 16.828], [0.153, 6.474, 17.176], [0.157, 2.16, 17.18], [1.153, 4.336, 19.137], [5.738, 6.47, 19.223], [1.189, 0.016, 19.126], [5.736, 2.125, 19.217], [7.225, 4.303, 20.794], [3.277, 6.43, 21.012], [7.285, -0.014, 20.81], [3.273, 2.123, 21.006], [0.156, 6.425, 23.126], [4.249, 0.011, 23.022], [0.152, 2.104, 23.124], [4.265, 4.328, 23.041], [6.284, 6.366, 24.827], [1.671, -0.024, 24.71], [6.287, 2.03, 24.832], [1.683, 4.294, 24.717]]}, "structure_relaxed_in_r2scan": {"lattice_angstrom": [[8.638, 0.0, 0.0], [0.0, 8.638, 0.0], [2.703, 2.996, 42.667]], "species": ["Bi", "Bi", "Bi", "Bi", "Bi", "Bi", "Bi", "Bi", "In", "In", "In", "In", "As", "As", "As", "As", "In", "In", "In", "In", "As", "As", "As", "As", "In", "In", "In", "In", "As", "As", "As", "As", "In", "In", "In", "In", "As", "As", "As", "As", "In", "In", "In", "In", "As", "As", "As", "As", "In", "In", "In", "In", "As", "As", "As", "As", "In", "In", "In", "In", "As", "As", "As", "As", "In", "In", "In", "In", "As", "As", "As", "As", "In", "In", "In", "In", "Bi", "Bi", "Bi", "Bi", "Bi", "Bi", "Bi", "Bi", "Bi", "Bi", "Bi", "Bi", "Bi", "Bi", "Bi", "Bi", "Bi", "Bi", "Bi", "Bi", "Bi", "Bi", "Bi", "Bi"], "cartesian_positions_angstrom": [[0.217, 7.686, -15.567], [0.194, 3.366, -15.577], [4.527, 5.688, -15.684], [4.49, 1.366, -15.74], [1.902, 1.27, -14.122], [1.912, 5.58, -14.111], [6.249, 7.71, -14.024], [6.226, 3.357, -14.039], [7.1, 2.189, -11.423], [7.105, 6.508, -11.428], [1.305, 2.122, -11.248], [1.308, 6.442, -11.251], [6.483, 0.032, -9.965], [6.481, 4.354, -9.967], [2.165, 8.602, -9.958], [2.165, 4.283, -9.959], [4.332, 0.013, -8.432], [4.331, 4.331, -8.432], [8.63, 0.004, -8.384], [8.628, 4.322, -8.386], [4.319, 6.488, -6.888], [4.319, 2.17, -6.887], [0.0, 6.48, -6.856], [0.0, 2.162, -6.856], [6.478, 2.16, -5.344], [6.478, 6.478, -5.344], [2.16, 2.16, -5.344], [2.16, 6.478, -5.344], [6.478, 4.319, -3.818], [6.478, 0.0, -3.818], [2.16, 4.319, -3.818], [2.16, 0.0, -3.818], [0.0, 0.0, -2.29], [0.0, 4.319, -2.29], [4.319, 0.0, -2.29], [4.319, 4.319, -2.29], [0.0, 2.16, -0.764], [0.0, 6.478, -0.764], [4.319, 2.16, -0.764], [4.319, 6.478, -0.764], [2.16, 6.478, 0.764], [2.16, 2.16, 0.764], [6.478, 6.478, 0.764], [6.478, 2.16, 0.764], [2.16, 0.0, 2.29], [2.16, 4.319, 2.29], [6.478, 0.0, 2.29], [6.478, 4.319, 2.29], [4.319, 4.319, 3.818], [4.319, 0.0, 3.818], [0.0, 4.319, 3.818], [0.0, 0.0, 3.818], [4.319, 6.478, 5.344], [4.319, 2.16, 5.344], [0.0, 6.478, 5.344], [0.0, 2.16, 5.344], [6.48, 2.189, 6.858], [6.48, 6.451, 6.858], [2.158, 2.141, 6.888], [2.158, 6.5, 6.888], [6.496, 8.639, 8.326], [6.488, 4.32, 8.421], [2.154, 4.32, 8.404], [2.156, 0.002, 8.458], [4.405, 0.002, 9.901], [4.31, 4.319, 9.931], [8.568, 0.001, 9.941], [0.017, 4.318, 9.96], [4.356, 6.481, 11.456], [4.349, 2.16, 11.458], [8.555, 2.169, 11.501], [8.559, 6.467, 11.497], [2.141, 7.219, 12.718], [2.136, 1.417, 12.724], [6.426, 6.509, 13.113], [6.419, 2.147, 13.115], [6.94, 4.328, 15.039], [6.791, 0.008, 15.06], [2.67, 6.307, 15.488], [2.68, 2.3, 15.494], [4.237, -0.013, 16.708], [4.569, 4.317, 16.916], [0.189, 6.512, 17.157], [0.194, 2.152, 17.16], [1.188, 4.344, 19.092], [5.699, 6.46, 19.262], [1.28, 0.021, 19.132], [5.697, 2.088, 19.252], [7.297, 4.293, 20.768], [3.257, 6.419, 20.994], [7.399, -0.014, 20.803], [3.261, 2.144, 20.989], [0.034, 6.412, 23.147], [4.218, 0.006, 23.041], [0.024, 2.087, 23.146], [4.26, 4.323, 23.098], [6.179, 6.44, 24.801], [1.665, -0.036, 24.692], [6.172, 2.074, 24.803], [1.68, 4.283, 24.7]]}}], "notes_on_the_results": {"notes": ["the chemical potentials given are in the middle of the range that the two crystals allow; the search could add or remove atoms at those, as if from a reservoir, and the interface energy includes what that gained; had the two crystals been their only source, with pure elements left over, the same cells would give about 0.7 J/m², or less if those elements reacted in turn", "at electron barriers under 0.11 eV the Fermi level is inside r²SCAN's own conduction band, whose electrons may hold the barrier up"]}, "run_times": ["structure search with the learned potential PET-MAD, 2 runs (100 to 123 atoms): 494 to 525 s each on 16 vCPUs (AMD EPYC).", "r²SCAN relaxation in our DFT code, 2 runs (100 to 123 atoms): 142 to 203 s each on 16 vCPUs (Intel Xeon).", "r²SCAN single point in our DFT code (123 atoms): 613 s on 60 vCPUs (Intel Xeon).", "r²SCAN single point in our DFT code (100 atoms): 164 s on 16 vCPUs (AMD EPYC)."]}